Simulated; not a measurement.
{"formula": "Cu3Te2", "space_group": "P-42_1m", "property": "electric field gradients and quadrupole couplings", "method": {"name": "r²SCAN", "program": "dft", "known_error": "In our tests on 74 crystals, 83 quadrupole couplings of various elements lay typically 10% from the measured ones, and within 25% four times in five, though small ones can be far off."}, "notes": ["The gradients are for atoms at rest. Vzz is the tensor's principal value of largest size. A coupling is the size of eQVzz/h, for the isotope's tabulated quadrupole moment Q (Stone, IAEA, INDC(NDS)-0833, 2021). A site's number counts its element's sites in the structure's order.", "Spin–orbit coupling is left out, which can move the gradients at and beside Te. In our tests it moved some heavy elements' by next to nothing, and Bi's in Bi₂Se₃ by over half."], "caution": "Some of these results are doubtful; see the notes after them.", "values": {"sites": {"Cu1": {"Vzz_1e21_V_per_m2": 1.31, "asymmetry": 0.0, "Vzz_axis": "along c", "isotope": "63Cu", "quadrupole_coupling_size_MHz": 6.95, "highest_NQR_line_MHz": 3.47}, "Cu2": {"Vzz_1e21_V_per_m2": 1.75, "asymmetry": 0.66, "Vzz_axis": "at right angles to c", "isotope": "63Cu", "quadrupole_coupling_size_MHz": 9.33, "highest_NQR_line_MHz": 4.99}, "Te": {"Vzz_1e21_V_per_m2": 8.08, "asymmetry": 0.49}}}, "structure": {"cell": {"a": 6.559, "c": 4.749}, "sites": [["Cu", "2a", 0, 0, 0], ["Cu", "4e", 0.1424, 0.6424, 0.2188], ["Te", "4e", 0.2614, 0.7614, 0.7208]], "relaxed_in": "r²SCAN", "starting_structure": "a calculated one from the Alexandria database"}, "ground_state": {"method": "r²SCAN", "program": "dft", "energy_above_hull_meV_per_atom": 12, "magnetic_order": "none"}, "notes_on_the_results": {"notes": ["By Löwdin's projections, Cu1's d orbitals hold 9.79 electrons, and dxy + dx²−y² − (dxz + dyz)/2 − dz² is −0.03, with z along the axis of Vzz; Cu2's d orbitals hold 9.79 electrons, and dxy + dx²−y² − (dxz + dyz)/2 − dz² is +0.06, with z along the axis of Vzz. These counts move charge from anions to cations, so they compare only between sites with like neighbours, and to about 0.03 electron. A positive imbalance makes Vzz more positive, but uneven p orbitals, which aren't counted, often outweigh it.", "At Te, a coarser mesh of k-points may change the gradient by up to a quarter, or by 0.04 × 10²¹ V/m² where it is small.", "The remaining notes are on the crystal's structure and ground state.", "An estimate puts this formula's other structure higher. It rests on a stored DFT result in the DFT code's r²SCAN+rVV10, shifted by a fit to the scale of the DFT code's r²SCAN. Only the shift depends on a structure that a learned potential relaxed."]}, "run_times": {"this_property": ["r²SCAN single point with electric field gradients (10 atoms, 1,944 k-points): 32 s on 16 vCPUs (AMD EPYC).", "r²SCAN single point with electric field gradients (10 atoms, 882 k-points): 71 s on 4 vCPUs (Intel Xeon).", "r²SCAN single point (10 atoms, 432 k-points): 56 s on 4 vCPUs (Intel Xeon).", "Together these used 17 vCPU-minutes."]}}